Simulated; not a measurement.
{"material": "amorphous Sn₇₆Mg₁₈Ga₆ oxide", "nominal_atomic_percent": {"Ga": 2.15, "Mg": 6.45, "O": 64.16, "Sn": 27.24}, "how_its_cells_were_made": "The learned potential PET-MAD-S 1.6 cooled 6 melts of about 99 atoms (starting temperature 3200 to 3500 K) at 72 to 210 K/ps, with its pressure corrected to DFT's, to 45% of their starting temperature, and then to 300 K in a few ps. VASP, in r²SCAN+rVV10 without spin, then relaxed each glass's atoms and volume at 0 K. Springs kept the hot anions from pairing. So fast a quench leaves more disorder than a real glass has, and the composition may really crystallise or unmix.", "cell": "Number 5 of 6. One cell's values scatter about the glass's.", "atoms_in_the_cell": {"Ga": 2, "Mg": 6, "O": 63, "Sn": 27}, "structure": {"method": "A learned potential's quench, last relaxed in r²SCAN+rVV10 by our DFT code.", "cubic_cell_side_angstrom": 10.678, "positions_angstrom": {"Ga": [[2.73, 1.11, 2.07], [0.08, 6.12, 2.5]], "Mg": [[4.93, 1.08, 7.4], [5.94, 8.84, 1.88], [0.9, 3.06, 0.29], [5.36, 1.69, 3.07], [10.11, 0.01, 5.92], [3.14, 7.72, 7.29]], "O": [[1.31, 2.27, 1.98], [0.79, 1.34, 9.83], [6.54, 7.46, 0.27], [9.6, 2.91, 0.21], [8.98, 8.4, 9.53], [3.76, 1.3, 9.1], [3.49, 0.95, 3.72], [4.81, 6.95, 7.95], [6.61, 8.2, 5.31], [8.22, 3.4, 8.37], [3.64, 4.45, 4.22], [0.03, 3.44, 7.97], [5.91, 5.44, 5.51], [8.74, 3.52, 2.9], [1.41, 6.49, 1.12], [5.8, 3.12, 7.43], [3.81, 10.33, 6.25], [9.86, 0.75, 2.2], [2.69, 8.39, 2.85], [5.3, 9.78, 0.28], [10.54, 8.82, 1.18], [7.4, 4.89, 0.14], [5.52, 7.1, 2.73], [8.87, 1.07, 7.32], [8.57, 6.76, 6.3], [10.28, 6.08, 8.58], [7.12, 1.42, 2.0], [3.65, 7.69, 0.17], [3.55, 9.25, 8.58], [8.4, 3.88, 5.72], [1.99, 4.18, 9.88], [0.31, 5.23, 6.24], [9.44, 6.08, 1.25], [0.97, 9.29, 9.53], [0.45, 4.47, 3.28], [1.29, 8.06, 6.64], [3.82, 5.42, 1.71], [3.82, 7.95, 5.13], [6.4, 0.43, 6.1], [6.26, 4.15, 2.38], [6.16, 2.82, 4.69], [2.0, 10.46, 0.94], [8.98, 1.44, 4.59], [4.88, 5.14, 10.04], [7.92, 9.0, 2.04], [3.65, 2.22, 6.28], [6.64, 8.63, 8.12], [8.86, 9.65, 4.61], [1.26, 0.58, 7.12], [6.37, 0.47, 8.78], [5.97, 10.27, 3.38], [6.42, 2.61, 10.4], [1.94, 6.36, 4.22], [1.08, 2.48, 4.88], [4.31, 1.68, 1.35], [1.05, 10.26, 4.65], [8.02, 6.22, 3.48], [7.33, 5.67, 8.14], [2.86, 4.78, 6.69], [9.52, 9.31, 7.23], [8.98, 0.39, 9.94], [2.18, 6.63, 8.81], [10.47, 7.54, 3.76]], "Sn": [[10.59, 10.68, 0.46], [3.8, 6.52, 3.5], [6.45, 4.16, 9.1], [2.4, 0.93, 5.43], [2.96, 5.76, 10.57], [1.91, 8.44, 1.01], [1.54, 8.32, 4.62], [7.81, 3.17, 1.16], [9.15, 4.97, 7.26], [4.62, 3.89, 5.92], [2.22, 0.08, 8.77], [5.24, 9.62, 5.12], [1.66, 4.5, 4.94], [7.56, 2.05, 6.08], [7.28, 4.53, 4.11], [5.27, 1.0, 10.42], [9.62, 2.12, 8.98], [1.37, 4.94, 8.07], [8.14, 0.07, 3.11], [6.51, 6.95, 6.88], [8.03, 10.03, 8.42], [5.11, 8.35, 9.5], [10.42, 2.48, 3.32], [10.65, 8.02, 8.24], [8.67, 7.73, 0.66], [8.58, 7.73, 4.55], [5.81, 5.72, 1.17]]}}, "density": {"method": "The volume that VASP's r²SCAN+rVV10 gave after the learned potential's quench.", "known_error": "It was 4% from the measured density (root mean square) in 45 oxide glasses and dense films.", "g_per_cm3": 6.14}, "thermal_conductivity": {"method": "Calculated by the harmonic theory of Allen and Feldman, in r²SCAN+rVV10 without spin, by our plane-wave PAW DFT code. That relaxed the cell's atoms again at its volume, to 0.003 eV/Å, and found its force constants by perturbation theory, at 500 eV and Γ. They were interpolated to 4×4×4 wavevectors, with the long-ranged forces of the Born charges. A mode's diffusivity sums its couplings to the others by the heat flux, and we gave that sum's delta function a Gaussian's standard deviation of 1.2 meV, which is four spacings of the lower half of the modes. The modes have Bose–Einstein statistics, and the structure is frozen at every temperature. Anharmonicity, the long free paths of sound waves, any electrons' heat and a film's interfaces are left out.", "known_error": "It usually reads low, and it failed its check on films. For about 55 bulk oxide glasses at room temperature, it gave a median 0.8 of the measured value, and 0.65 to 1.1 for eight in ten. About a quarter of those were measured as diffusivities, which we multiplied by our own heat capacities. For 19 oxide and nitride films the median was 0.8 too, but that range was 0.5 to 1.6, and it predicted the changes between one laboratory's films no better than assuming none. In–Zn and In–Ga–Zn oxides read 0.45 to 0.75, and no oxide of Hf or Zr could be checked. Other temperatures are nearly unchecked, and the cold values can be much lower still, as Si₃N₄'s was at 100 K.", "at_300_k_w_per_m_k": 0.84, "along_x_y_and_z_at_300_k_w_per_m_k": [0.886, 0.817, 0.818], "by_temperature_w_per_m_k": {"100 K": 0.442, "150 K": 0.6, "200 K": 0.71, "250 K": 0.787, "300 K": 0.84, "400 K": 0.906, "500 K": 0.943, "600 K": 0.964}}, "dielectric_response": {"method": "Perturbation theory in r²SCAN+rVV10 by our DFT code, on a shifted 2×2×2 mesh, with the ions' part from the harmonic modes at Γ. One soft mode can dominate that part in a cell.", "known_error": "These weren't themselves checked against measurements. In 356 oxide cells both constants were a median 2% above those of a method in VASP, whose static constant erred by about 25% against measured oxides. That one was 1.6 to 1.8 times too high for five of nine films with much La or Zr, and only 0.4 to 0.6 of the four highest measured constants, those of Nb₂O₅, SrTa₂O₆, LaLuO₃ and a bismuth borate.", "electronic_dielectric_constant": 4.06, "static_dielectric_constant": 14.0, "mean_born_charges_e": {"Ga": 3.04, "Mg": 2.13, "O": -2.05, "Sn": 4.07}}, "notes_on_the_results": {"remarks": ["1 of the 6 melts showed Bragg peaks at first, and ended amorphous only when cooled again, faster."]}, "run_times": ["r²SCAN+rVV10 relaxation, perturbation theory with a field and Allen–Feldman sums in our DFT code (98 atoms): 698 s on 16 vCPUs (AMD EPYC)."]}